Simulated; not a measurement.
{"formula": "Ba2TiOF6", "space_group": "Cc", "property": "point defect", "of": {"defect": "O vacancy"}, "method": {"name": "r²SCAN supercell at one k-point, searched from several starting structures in PBEsol, corrected for its size, and set against HSE06's band edges", "program": "VASP 6.6.1, with our DFT code for the band edges and the permittivity, and pydefect 0.10.1 for the correction", "known_error": "Seven anion vacancies' levels were 0.6 eV from measured ones on average; formation energies were 0.5 eV off for Schottky and Frenkel pairs, nearly all in halides, and a like calculation of neutral oxygen vacancies was 0.8 eV off."}, "notes": ["Charges from +2 to 0 were calculated, in a supercell of 80 atoms whose images lie 11.4 Å apart. There, at one mean-value k-point, away from Γ, VASP relaxed five defect structures with PBEsol, and then, with r²SCAN, the best at each charge that the defect held. A relaxation stops, often at its first step in the second functional, once it is predicted to gain under 4 meV more in the first or 8 meV in the second, and that gain is counted. One that runs out of steps may have up to 50 meV left. The size correction (after Kumagai and Oba) uses a static permittivity of 10.6 to 13.0 by axis.", "The remaining notes are on the crystal's structure and ground state.", "In a wide-gap oxide of Ti, V, Nb, Ta, Mo or W, the gap in r²SCAN is typically 0 to 15% below the measured edge of absorption, by our tests."], "caution": "Some of these results are doubtful; see the notes after them.", "structure": {"cell": {"a": 11.411, "b": 9.306, "c": 7.224, "beta": 126.73}, "sites": [["Ba", "4a", 0, 0.1203, 0], ["Ba", "4a", 0.2027, 0.3265, 0.655], ["Ti", "4a", 0.3767, 0.0063, 0.569], ["O", "4a", 0.3723, 0.0632, 0.7934], ["F", "4a", 0.0018, 0.1456, 0.3719], ["F", "4a", 0.0584, 0.4053, 0.1771], ["F", "4a", 0.1872, 0.0863, 0.8903], ["F", "4a", 0.2814, 0.1823, 0.3906], ["F", "4a", 0.3165, 0.4585, 0.0477], ["F", "4a", 0.4769, 0.1687, 0.209]], "relaxed_in": "r²SCAN", "starting_structure": "a measured one from the Crystallography Open Database"}, "values": {"stable_charges": null, "transition_levels": null, "formation_energy_with_fermi_level_at_valence_band_top_eV": null, "formation_energy_with_fermi_level_in_mid_gap_eV": null}, "ground_state": {"method": "r²SCAN", "program": "our DFT code", "energy_above_hull_meV_per_atom": 7, "magnetic_order": "none"}, "notes_on_the_results": {"notes": ["The band edges are HSE06's, by our DFT code, 5.9 eV apart. Aligned by the mean electrostatic potential, HSE06's valence-band top lies 0.86 eV below r²SCAN's, and its conduction-band bottom 0.58 eV above r²SCAN's, whose gap is 4.42 eV with the supercell's settings. Unless it is said below, a deep level stays put while those edges move, so its depth changes by that edge's shift.", "The defect's levels aren't settled, since at a charge of 0 a run didn't finish or didn't settle.", "The study goes on without counting those runs of the defect, so none of the numbers below is settled. That leaves no calculated state at a charge of 0, though one there may be stable. It may lie far lower, so any formation energy below may be far too high, and any charge beyond those that were calculated is a guess. As the Fermi level rises through the gap, the defect's charge goes from +2 to +1, then 0. (+2/+1) lies 3.71 eV above the valence-band top and 2.15 eV below the conduction-band bottom: its electron traps itself on a single Ti (one with 4 F and 1 O neighbours). That comes from the closed shell's own orbital, counted from the band edge, which avoids the self-interaction that spreads such a carrier. This level moves with that edge, so HSE06's shift is no part of its depth. (+1/0) isn't settled: at a charge of 0, a state that holds its electron may be missing. It isn't known whether the defect can turn negative.", "At a charge of +2, its 2 nearest Ti (at first 1.73 to 2.07 Å away) move by 0.1 to 0.4 Å outwards. At a charge of +1 the defect has the trapped electron. 89% of its orbital is on one Ti. The Ti's bond to O, of 1.71 Å, lengthens by 0.10 Å, and its 4 bonds to F, of 1.85 to 1.91 Å, lengthen by 0.08 Å.", "Formation energy, not settled: −2.55 eV with the Fermi level in mid-gap (−8.41 eV at the valence-band top and 0.97 eV or less at the conduction-band bottom), under the conditions of growth that favour the defect most, with a chemical potential, counted from the element at 0 K, of −4.55 eV for O, in equilibrium with solid BaF₂ from the Materials Project, solid BaTiOF₄ from the Materials Project, solid Ti₂O₃ from the Materials Project and solid BaTiF₅ from our own calculations. Under the conditions that favour it least, it costs 3.45 eV more. Where the energy is below zero, the defect would form until it had moved the Fermi level. These energies put the crystal 7 meV per atom above its competing phases of other formulas, which is within the functional's error, so it is taken as level with them, which narrows the chemical potentials' range or fixes them.", "At a charge of +1 the defect can capture a hole from the valence-band top, which frees 3.71 eV. Its luminescence isn't settled, since its levels aren't, so these numbers are only for information. The atoms then move, by 2.4 amu^½ Å in mass-weighted distance, and give 1.42 eV to phonons, so the emission peaks at 2.29 eV. Of that relaxation, 0.49 eV is the correction for the cell's size, mostly for the ions' polarisation beyond it. The motion and its forces are only those within the cell. By the forces that set off that motion, the phonons' mean energy is 71 meV, and so the Huang–Rhys factor is 20. That makes the band 0.75 eV wide at half its height in the cold, and 0.80 eV at 300 K. The two states' parabolas cross 0.92 eV up, which is the classical barrier to capture without light. Any error in HSE06's gap passes into these energies.", "At a charge of 0 at least one starting structure didn't settle, or rearranged the whole cell, and is left out."]}, "run_times": {"this_property": ["Our DFT code, r²SCAN single point (20 atoms, 32 k-points): 17 s on 4 vCPUs (AMD EPYC).", "Our DFT code, HSE06 single point with band energies (20 atoms, 18 k-points, bands at 2 k-points): 73 s on 16 vCPUs (AMD EPYC).", "Our DFT code, r²SCAN single point with band energies (20 atoms, 60 k-points, bands at 4 k-points): 47 s on 4 vCPUs (AMD EPYC).", "Our DFT code, r²SCAN DFPT Γ-point phonons, permittivity and Born charges with their ground state (20 atoms, 32 k-points, further k-points of its own for the field's response): 53 s on 16 vCPUs (AMD EPYC).", "pydefect, finite-size charge corrections, 7 runs: 2 s each on 4 vCPUs, summing to 14 s.", "Its runs, timed or not, include those on the perfect crystal, and any on an element, but not those behind its hull of competing phases."]}}